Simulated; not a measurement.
{"property": "adsorption energy", "adsorbate": "HCHO", "adsorbate_name": "formaldehyde", "adsorbate_formula": "CH2O", "surface": "bare Rh(111)", "series": ["Adsorption of HCHO on the close-packed faces of bare metals, changing the metal"], "definition": "The energy of the slab with one adsorbate, less those of the relaxed clean slab and the free adsorbate, so that a negative one means binding. It has no zero-point, thermal or spin–orbit term.", "method": "Plane-wave PAW DFT, with a dipole correction and Gaussian smearing of 0.2 eV, extrapolated to none. r²SCAN+rVV10 relaxed the slabs at a cutoff of 570 eV with a shifted 2×2 mesh, and their energies are single points with a Γ-centred 3×3 mesh. rev-vdW-DF2, vdW-DF2 and RPBE each relaxed the lowest structure and its references again, with no search of its own (so a looser form may be lower in it) and with the slab scaled to its own lattice, at 510 eV (570 for vdW-DF2). The free adsorbate is in a box, at Γ with 0.01 eV of smearing. The DFT code's cutoffs are the middle of a smooth edge, and its single points have its search for lower electronic states. The slab's runs have no spin, though r²SCAN+rVV10 would lower the clean one's free energy at this smearing by 0.10 eV by making it magnetic, which is probably an artefact.", "slab": "The slab was cut from the bulk crystal, with 4 atomic layers. The lowest 2 are held at the bulk's places. Its cell has 64 Rh, and one adsorbate on one side, which is 1.01 per nm².", "search": "The learned potential PET-MAD with D3 and another learned potential proposed poses from 208 starts and 48 further moves. DFT took a few steps in 10 trials, and went on to relax 4. The search was for the whole molecule, and didn't look for its reactions, whose products may lie much lower. Starts were put in contact, so a barrier may lie between the gas and a structure here.", "known_errors": "Against 16 measured energies of NH₃ and small organic molecules on Cu, Ag, Au and Pt, r²SCAN+rVV10 failed our check. It missed them by 0.22 eV on average (31% of their mean), always binding too strongly, and changes between like cases by 0.22 eV (42%). The other methods' errors in the energies were 11% in rev-vdW-DF2, 34% in vdW-DF2 and 55% in RPBE (4 cases). Against the RPA on its own structures, on Cu, Ru, Mo and TiN, r²SCAN+rVV10 bound molecules more strongly by 0.42 eV on average (44%, in 38 cases), and atoms and radicals by 0.45 eV (12%, in 17). rev-vdW-DF2 did so by 21% and 13%. In 70 random cases, two searches that were at least as thorough as this one differed by over 0.05 eV in five (by up to 1.2 eV, or about 50%), and in a sixth only one of them found a minimum with the molecule whole. So a lower structure is missed in a few per cent or more. In 25 cases, 1.3 to 2 times the area moved the energy by 0.02 eV on average (1%), and 0.19 at most. On ten metallic faces two more held layers moved CO's and O's energies by 0.06 eV on average (2%), and by 0.13 at most.", "adsorption_energy_eV": {"r²SCAN+rVV10": -1.38, "rev-vdW-DF2": -1.14, "vdW-DF2": -0.58, "RPBE": -0.39}, "agreement": "The 4 functionals agree on the sign. They span 0.99 eV, or 72% of r²SCAN+rVV10's value.", "log10_of_the_desorption_rate_per_s": {"about": "Only an estimate, which takes the binding energy for the barrier. Its prefactor of 1e15 per second is assumed, and could be off by two or three powers of ten. Each 0.1 eV of error in the energy is about another, and r²SCAN+rVV10 mostly binds too strongly, so the true rate is probably higher, and may lie outside the range. A reaction may come first.", "150 °C": {"r²SCAN+rVV10": -1, "range_over_the_functionals": [-1, 10]}, "300 °C": {"r²SCAN+rVV10": 3, "range_over_the_functionals": [3, 12]}}, "in_r²SCAN+rVV10": {"geometry": {"about": "A bond here is a distance within 0.4 Å of the sum of two covalent radii, or 0.3 Å with H.", "binding": "Its C is bonded to 1 Rh of the surface; its O is bonded to 2 Rh of the surface.", "bonds_to_the_surface": {"adsorbate C (which had bonds to 2 H and 1 O) to surface Rh": {"ang": [2.06], "bond_index_ICOBI": [0.64]}, "adsorbate O (which had bonds to 1 C) to surface Rh": {"ang": [2.12, 2.12], "bond_index_ICOBI": [0.32, 0.32]}}, "height_of_its_lowest_O_over_the_outermost_Rh_ang": 1.69, "its_most_changed_bonds_free_and_adsorbed_ang": {"C–O": [[1.198, 1.384]], "C–H": [[1.109, 1.095], [1.109, 1.095]]}, "angles_free_and_adsorbed_deg": {"at its bonded C": [[116.0, 122.0, 122.0], [111.8, 112.0, 113.5]]}, "largest_move_in_the_slab_but_for_H_ang": {"Rh": 0.09}, "shortest_distance_to_its_periodic_images_ang": 8.85}, "parts_of_the_energy_eV": {"straining_the_slab": 0.12, "straining_the_adsorbate": 1.64, "joining_the_two_in_those_shapes": -3.14}, "rVV10's_term_within_the_whole_eV": -0.25, "bader_charges_e": {"net_on_the_adsorbate's_atoms": -0.46, "at_its_closest_bonds_before_and_after": {"adsorbate C (which had bonds to 2 H and 1 O)": [1.1, 0.46], "adsorbate O (which had bonds to 1 C)": [-1.14, -0.99], "surface Rh": [-0.06, 0.05]}}, "dipole_of_the_free_adsorbate_debye": 2.3, "work_function_clean_and_covered_eV": [5.23, 5.04], "d_band_centre_of_the_clean_site_from_the_fermi_level_eV": {"Rh": -1.91}, "vibrations": {"about": "Harmonic and unscaled. The slab is fixed but for atoms bonded to the adsorbate (unless 6.5 or more times as heavy as their partner), so some modes are partly the slab's. The zero-point change is with all of it fixed. The adsorbed list has only modes with over 12% of their kinetic energy on the adsorbate. Modes against the surface are rough, and those under 100 cm⁻¹ aren't listed.", "free_per_cm": [2906, 2856, 1813, 1530, 1265, 1194], "adsorbed_per_cm": [3054, 2966, 1444, 1167, 1122, 925, 645, 504, 397, 278, 215, 190, 120], "change_of_zero_point_energy_on_adsorption_eV": 0.08}, "other_relaxed_structures": [{"binding": "Its C is bonded to 1 Rh of the surface; its O is bonded to 2 Rh of the surface.", "closest_bonds": ["adsorbate C (which had bonds to 2 H and 1 O) to surface Rh, 2.07 Å", "adsorbate O (which had bonds to 1 C) to surface Rh, 2.11 Å"], "energy_from_the_same_zero_eV": -1.34}, {"binding": "Its C is bonded to 2 Rh of the surface; its O is bonded to 1 Rh of the surface; 1 of its H is bonded to 1 Rh of the surface.", "closest_bonds": ["adsorbate C (which had bonds to 2 H and 1 O) to surface Rh, 2.11 Å", "adsorbate O (which had bonds to 1 C) to surface Rh, 2.03 Å"], "energy_from_the_same_zero_eV": -1.25}], "structure": {"about": "In Å, from the slab's nearest atom, with z along the outward normal.", "cell_ang": [[10.714, 0.0, 0.0], [-5.357, 9.279, 0.0], [0.0, 0.0, 23.0]], "adsorbate": ["C -0.01 0.80 1.90", "O 0.00 2.16 1.61", "H 0.90 0.48 2.41", "H -0.93 0.50 2.41"], "nearest_atoms_of_the_slab": ["Rh 0.00 0.00 0.00", "Rh 1.33 2.39 -0.02", "Rh -1.33 2.39 -0.02", "Rh -0.01 4.73 -0.10", "Rh -2.71 0.02 -0.09", "Rh 2.70 0.02 -0.09", "Rh 1.33 -2.29 -0.10", "Rh -1.34 -2.28 -0.10", "Rh 0.00 3.11 -2.25", "Rh 2.69 4.68 -0.09"]}}, "as_the_other_functionals_relaxed_it": {"rev-vdW-DF2": {"lattice_longer_by_percent": 0.6, "bond_from_its_C_to_Rh_ang": 2.08}, "vdW-DF2": {"lattice_longer_by_percent": 4.3, "bond_from_its_C_to_Rh_ang": 2.14}, "RPBE": {"lattice_longer_by_percent": 1.7, "bond_from_its_C_to_Rh_ang": 2.09}}, "orbital_levels_from_the_vacuum_eV": {"about": "An empty level within 1.2 eV of the vacuum is left out.", "r²SCAN+rVV10": {"free_adsorbate": {"highest_filled": -6.51, "lowest_empty": -2.29}}}, "runs_below": "They are those on the slab with its adsorbate, and any that ran out of memory. The references' had like inputs, and are left out with their warnings. The first steps were stopped after six on purpose, which the DFT code can call a failure.", "run_times": ["relaxations with a learned potential, and not DFT (68 atoms): 15 s on one shared H100.", "search for poses with the learned potential PET-MAD-S 1.6.0 and D3 (68 atoms): 1,323 s on 16 vCPUs (AMD EPYC).", "r²SCAN+rVV10 first steps from several poses in the DFT code, 3 runs (68 atoms): 469 to 777 s each on 8 vCPUs (AMD EPYC, Intel Xeon).", "r²SCAN+rVV10 relaxation, 3 runs (68 atoms): 164 to 338 s each on 8 vCPUs (Intel Xeon).", "r²SCAN+rVV10 forces at displaced structures, for vibrations, in the DFT code (68 atoms): 3,761 s on 8 vCPUs (Intel Xeon).", "r²SCAN+rVV10 single point, 3 runs (68 atoms): 594 to 1,503 s each on 8 vCPUs (AMD EPYC, Intel Xeon).", "rev-vdW-DF2 relaxation (68 atoms): 310 s on 8 vCPUs (Intel Xeon).", "rev-vdW-DF2 single point (68 atoms): 108 s on 8 vCPUs (Intel Xeon).", "vdW-DF2 relaxation (68 atoms): 258 s on 8 vCPUs (Intel Xeon).", "vdW-DF2 single point (68 atoms): 251 s on 8 vCPUs (Intel Xeon).", "RPBE relaxation (68 atoms): 203 s on 8 vCPUs (Intel Xeon).", "RPBE single point (68 atoms): 91 s on 8 vCPUs (AMD EPYC)."]}